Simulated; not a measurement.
{"formula": "MgGaAlS4", "space_group": "Imma", "property": "band gap", "method": {"name": "HSE06, without phonons or spin–orbit coupling, but for the values that name the coupling", "program": "dft", "known_error": "In our tests on 150 semiconductors to which it gave 1 to 4 eV, HSE06 missed the measured gap by 0.3 eV on average, and was up to about 1 eV too narrow in ionic ones."}, "structure": {"cell": {"a": 7.135, "b": 7.245, "c": 10.152}, "sites": [["Mg", "4c", 0.25, 0.25, 0.25], ["Ga", "4e", 0, 0.25, 0.6367], ["Al", "4a", 0, 0, 0], ["S", "8h", 0, 0.0083, 0.2361], ["S", "8i", 0.2338, 0.25, 0.0003]], "relaxed_in": "r²SCAN", "starting_structure": "a calculated one from the Alexandria database"}, "values": {"band_gap_eV": 1.89, "gap_type": "direct", "valence_top_at": "Γ", "conduction_bottom_at": "Γ", "least_direct_gap_eV": 1.89, "band_gap_with_spin_orbit_eV": 1.89}, "ground_state": {"method": "r²SCAN", "program": "dft", "energy_above_hull_meV_per_atom": 42, "band_gap_eV": 1.33, "magnetic_order": "none"}, "notes_on_the_results": {"notes": ["Spin–orbit coupling doesn't change the gap in r²SCAN on this structure, and so is taken not to change HSE06's."]}, "run_times": {"this_property": ["HSE06 single point with band energies (14 atoms, 4×4×4 k-mesh, bands at 1 k-point): 16 s on 16 vCPUs (AMD EPYC).", "r²SCAN+SOC single point with band energies (14 atoms, 48 k-points, with a search for the band edges over many further k-points): 15 s on 16 vCPUs (AMD EPYC).", "Together these used 8.3 vCPU-minutes.", "Of these, the runs added for a study of the band edges with spin–orbit coupling (methods run: r²SCAN+SOC) used 4.0 vCPU-minutes.", "A calculation may also rest on runs that weren't added for it."]}}